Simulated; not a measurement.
{"formula": "Sr2Sb2O2Se3", "space_group": "C2/m", "property": "Bader charges", "method": {"name": "r²SCAN, with Bader's analysis of the density", "program": "our DFT code", "known_error": "In our tests on over 100 crystals, our DFT code's and VASP's mean charges of an element differed by 0.01 e in the median, and by about 0.3 e at most, in perchlorates, where our DFT code's match a calculation with all the electrons."}, "notes": ["Sites are numbered by element in the order of the structure's list, and are given only where an element's atoms differ by 0.05 e or more.", "A Bader charge is not an oxidation state: in a salt it's usually smaller, and in an alloy it also counts how the atoms share the space.", "Our own script averages the atoms' charges, and gives any maximum of the density on a bond between two like atoms of a non-metal or metalloid to those atoms.", "The values leave out spin–orbit coupling.", "The remaining notes are on the crystal's structure and ground state.", "A measured crystal that otherwise matches it is reported with a distortion to a lower symmetry, which the calculated one lacks."], "caution": "The crystal's structure or ground state is in some doubt; see the notes after the results.", "values": {"mean_charges_e": {"Sr": 1.58, "Sb": 1.33, "O": -1.37, "Se": -1.03}, "charges_of_unlike_sites_e": {"Se1": -0.97, "Se2": -1.06}, "mean_basin_volumes_Å3": {"Sr": 18.4, "Sb": 22.9, "O": 15.3, "Se": 34.1}}, "structure": {"cell": {"a": 13.394, "b": 4.036, "c": 9.561, "beta": 123.43}, "sites": [["Sr", "4i", 0.1021, 0, 0.3938], ["Sb", "4i", 0.3082, 0, 0.8553], ["O", "4i", 0.3137, 0, 0.6547], ["Se", "2a", 0, 0, 0], ["Se", "4i", 0.3686, 0, 0.2966]], "relaxed_in": "r²SCAN", "starting_structure": "a calculated one from the Alexandria database"}, "ground_state": {"method": "r²SCAN", "program": "our DFT code", "energy_above_hull_meV_per_atom": 0, "magnetic_order": "none"}, "notes_on_the_results": {"notes": ["The remaining notes are on the crystal's structure and ground state.", "Without spin–orbit coupling, a narrow gap in r²SCAN of a compound of Sb, Te, Hg or Tl can be too wide as well as too narrow."]}, "run_times": {"this_property": ["Our DFT code, r²SCAN single point with Bader charges (9 atoms, 200 k-points): 26 s on 4 vCPUs (AMD EPYC)."]}}